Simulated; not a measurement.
{"formula": "ZrRuIrSn", "space_group": "I-4m2", "property": "electric field gradients and quadrupole couplings", "method": {"name": "r²SCAN", "program": "dft", "known_error": "These runs use's own PAW data, which differ from the ground state's."}, "notes": ["The gradients are for atoms at rest. Vzz is the tensor's principal value of largest size. A coupling is the size of eQVzz/h, for the isotope's tabulated quadrupole moment Q (Stone, IAEA, INDC(NDS)-0833, 2021).", "Spin–orbit coupling is left out, which can move the gradients at and beside Ir and Sn. In our tests it moved some heavy elements' by next to nothing, and Bi's in Bi₂Se₃ by over half."], "caution": "Some of these results are doubtful; see the notes after them.", "structure": {"cell": {"a": 4.361, "c": 7.134}, "sites": [["Zr", "2a", 0, 0, 0], ["Ru", "2c", 0, 0.5, 0.25], ["Ir", "2d", 0, 0.5, 0.75], ["Sn", "2b", 0, 0, 0.5]], "relaxed_in": "r²SCAN", "starting_structure": "a calculated one from the Alexandria database"}, "values": {"sites": {"Zr": {"Vzz_1e21_V_per_m2": -1.26, "asymmetry": 0.0, "isotope": "91Zr", "quadrupole_coupling_size_MHz": 5.37, "highest_NQR_line_MHz": 1.61}, "Ru": {"Vzz_1e21_V_per_m2": 1.67, "asymmetry": 0.0, "isotope": "101Ru", "quadrupole_coupling_size_MHz": 18.6, "highest_NQR_line_MHz": 5.58}, "Ir": {"Vzz_1e21_V_per_m2": 8.08, "asymmetry": 0.0, "Vzz_axis": "along c", "isotope": "191Ir", "quadrupole_coupling_size_MHz": 159, "highest_NQR_line_MHz": 79.7}, "Sn": {"Vzz_1e21_V_per_m2": 3.07, "asymmetry": 0.0}}}, "ground_state": {"method": "r²SCAN", "program": "dft", "energy_above_hull_meV_per_atom": 93, "magnetic_order": "none"}, "notes_on_the_results": {"notes": ["By Löwdin's projections in the DFT code, Ir's d orbitals hold 8.12 electrons, and dxy + dx²−y² − (dxz + dyz)/2 − dz² is −0.09, with z along the axis of Vzz. These counts move charge from anions to cations, so they compare only between sites with like neighbours, and to about 0.03 electron. A positive imbalance makes Vzz more positive, but uneven p orbitals, which aren't counted, often outweigh it.", "The gradient at Ir is less sure than the known error says.", "At Zr, Ru and Sn, a coarser mesh of k-points may change the gradient by up to a quarter, or by 0.04 × 10²¹ V/m² where it is small."]}, "run_times": {"this_property": ["r²SCAN single point with electric field gradients (4 atoms, 15,552 k-points): 3.0 min on 4 vCPUs (Intel Xeon).", "r²SCAN single point with electric field gradients on a coarser k-mesh as a check (4 atoms, 19×19×19 k-mesh): 93 s on 4 vCPUs (Intel Xeon).", "r²SCAN single point (4 atoms, 15×15×15 k-mesh): 69 s on 4 vCPUs (Intel Xeon).", "Together these used 23 vCPU-minutes."]}}